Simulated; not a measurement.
{"formula": "Sc2Pt3AuSi4", "space_group": "P-4m2", "property": "relaxed structure and formation energy", "method": {"name": "r²SCAN", "program": "dft", "known_error": "On alloys and other crystals with few anions or none in our tests, it missed measured formation enthalpies by 0.05 eV per atom and volumes by 1.5% on average. Its competing phases and elements may have used any of our builds. Put on one zero, their energies agreed within 0.13 meV per atom in nine of ten, but about one magnetic run in fifty ended in another state."}, "notes": ["A learned potential took the relaxation's first steps, and DFT finished it. No distortion of lower symmetry was looked for, except any that an order of spins or orbitals brings, so the crystal may be unstable against one.", "The values with spin–orbit coupling rest on a further run, with no atom moved. All the others leave it out.", "The hull is built from a list of measured and predicted phases of these elements, in the same method. Most of those were relaxed by a learned potential and then loosely by DFT, which in a few left the potential's cell as it was.", "In our tests the cohesive energies of 22 transition metals missed by 0.4 eV per atom on average, and a compound carries its elements' errors in proportion.", "The states at the Fermi level are averaged over about 0.1 eV.", "A label such as Pt1 counts that element's sites, in the structure's order.", "The formation energy is relative to hcp Sc (ferromagnetic in r²SCAN, unlike the real metal; the moments lower that metal by about 40 meV per Sc atom), fcc Pt, fcc Au and diamond Si.", "Our list of phases has no other structure of this formula, so none was compared."], "structure": {"cell": {"a": 4.075, "c": 10.017}, "sites": [["Sc", "2g", 0, 0.5, 0.2501], ["Pt", "1a", 0, 0, 0], ["Pt", "2g", 0, 0.5, 0.6266], ["Au", "1b", 0.5, 0.5, 0], ["Si", "1c", 0.5, 0.5, 0.5], ["Si", "1d", 0, 0, 0.5], ["Si", "2g", 0, 0.5, 0.8579]], "relaxed_in": "r²SCAN", "before_relaxation": {"source": "a calculated one from the Alexandria database", "space_group": "P-4m2", "cell": {"a": 4.122, "c": 9.975}, "sites": [["Sc", "2g", 0, 0.5, 0.2513], ["Pt", "1a", 0, 0, 0], ["Pt", "2g", 0, 0.5, 0.6252], ["Au", "1b", 0.5, 0.5, 0], ["Si", "1c", 0.5, 0.5, 0.5], ["Si", "1d", 0, 0, 0.5], ["Si", "2g", 0, 0.5, 0.8586]]}}, "values": {"formation_energy_eV_per_atom": -0.873, "energy_above_hull_meV_per_atom": 50, "cohesive_energy_eV_per_atom": 5.59, "band_gap_eV": 0.0, "states_at_fermi_level_per_eV_per_atom": 0.36, "unenhanced_sommerfeld_coefficient_mJ_per_K2_per_mol_of_atoms": 0.85, "density_g_per_cm3": 9.83, "volume_Å3_per_atom": 16.63, "magnetic_order": "none", "formation_energy_with_spin_orbit_eV_per_atom": -0.874, "band_gap_with_spin_orbit_eV": 0.0, "states_at_fermi_level_with_spin_orbit_per_eV_per_atom": 0.37, "dimensions_of_bonding": 3, "is_polar": false, "nearest_neighbours_Å": {"Pt–Si": 2.32, "Au–Si": 2.49, "Sc–Si": 3.08}, "neighbours": {"Sc": "8 Si (4 at 3.08 and 4 at 3.23 Å), 6 Pt (4 at 3.13 and 2 at 3.23 Å) and 2 Au at 3.23 Å", "Pt1": "4 Si at 2.49 Å, 4 Au at 2.88 Å and 4 Sc at 3.23 Å [distorted cuboctahedron]", "Pt2": "5 Si (1 at 2.32 and 4 at 2.40 Å) and 4 Sc at 3.13 Å", "Au": "4 Si at 2.49 Å, 4 Pt at 2.88 Å and 4 Sc at 3.23 Å [distorted cuboctahedron]", "Si1 and Si2": "4 Pt at 2.40 Å, 4 Si at 2.88 Å and 4 Sc at 3.23 Å", "Si3": "3 Pt (1 at 2.32 and 2 at 2.49 Å), 2 Au at 2.49 Å and 4 Sc at 3.08 Å"}, "shortest_distances_of_other_pairs_Å": {"Pt–Pt": 3.84}, "lowest_mixture_of_other_formulas": [{"formula": "Sc5Pt9Si7", "space_group": "P-6", "share_of_atoms": 0.656, "formation_energy_eV_per_atom": -1.187, "structure_is_from": "the Materials Project"}, {"formula": "Si", "share_of_atoms": 0.163}, {"formula": "ScAu4", "space_group": "I4/m", "share_of_atoms": 0.125, "formation_energy_eV_per_atom": -0.582, "structure_is_from": "the Materials Project"}, {"formula": "ScPtSi", "space_group": "Pnma", "share_of_atoms": 0.056, "formation_energy_eV_per_atom": -1.272, "structure_is_from": "the Materials Project"}], "energy_above_that_mixture_meV_per_atom": 50}, "notes_on_the_results": {"notes": ["No lower state came from starting with parallel or opposed spins."]}, "run_times": {"relaxation_and_ground_state": ["The learned potential PET-MAD, first guess at the structure, which DFT may not use (10 atoms): 11 s on 4 vCPUs (AMD EPYC).", "r²SCAN single point, 10 runs: from 12 s (10 atoms, 216 k-points, light settings) to 46 s (20 atoms, 98 k-points, spin-polarised, light settings) on 4 vCPUs (AMD EPYC), summing to 4.2 min.", "r²SCAN single point, 2 runs (20 atoms, 108 k-points, spin-polarised, light settings): 17 to 22 s each on 16 vCPUs (AMD EPYC).", "r²SCAN relaxation (10 atoms, 256 k-points, 5 steps): 11 s on 16 vCPUs (AMD EPYC).", "r²SCAN single point with band energies (10 atoms, 256 k-points, bands at 148 k-points): 13 s on 16 vCPUs (AMD EPYC).", "r²SCAN single point with density of states (10 atoms, 147 k-points, 1,176-point k-mesh for the density of states): 24 s on 4 vCPUs (AMD EPYC).", "r²SCAN+SOC single point with density of states (10 atoms, 147 k-points, 1,176-point k-mesh for the density of states): 34 s on 16 vCPUs (Intel Xeon).", "Together these used 45 vCPU-minutes."]}}